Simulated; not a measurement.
{"formula": "HfFe2Al5", "space_group": "I4/mmm", "property": "optical response and colour of a metal", "method": {"name": "r²SCAN", "program": "dft", "known_error": "In our tests on 21 metals, its reflectance near 633 nm missed the measured one by 4 percentage points in the median, but by 19 to 28 in copper, TiN and AuAl₂, and in an earlier test by 38 in VN."}, "notes": ["The spectrum is that of independent particles, without local fields or spin–orbit coupling. The free electrons' damping isn't calculated, but taken as 0.1 eV. The transitions between bands are smeared by 0.1 eV, and their lifetimes, which would smooth peaks and dips, are left out.", "A reflectance is a flat surface's at normal incidence, and the colour is that of its mirror reflection in daylight. They and ε are means over polarisations. The film is free-standing and has that mean ε, and the sunlight is AM1.5G. The sphere is far smaller than the wavelength, and a value for a range is a mean over photon energy. The dip is the lowest clear local minimum from 390 to 750 nm, and its place is only rough.", "These are the figures of the magnetic order that is given, and can change much with that order. The plasma energy and colour can be far off if the moments are false.", "The lowest plasmon is taken as the first energy at which ε₁ rises through zero with an ε₂ under 2, or under 5 if that zero is sharp. The strongest peak of energy loss can lie far higher. Over 8 eV ε₁ often grazes zero, so the plasmon can be many eV wide, and another zero could have counted. Its energy hasn't been tested against measurement.", "The remaining notes are on the crystal's structure and ground state.", "r²SCAN puts the magnetic metals Cr, Fe and Co too low in energy beside many of their compounds, so one that has been made can seem unstable, most of all where that element is among its competing phases.", "r²SCAN can give a metal moments that are too large, or that the real one lacks, and can choose the wrong order."], "caution": "The crystal's structure or ground state is in some doubt; see the notes after the results.", "structure": {"cell": {"a": 3.922, "c": 15.332}, "sites": [["Hf", "2a", 0, 0, 0], ["Fe", "4e", 0, 0, 0.2456], ["Al", "2b", 0, 0, 0.5], ["Al", "8g", 0, 0.5, 0.1393]], "relaxed_in": "r²SCAN", "starting_structure": "a calculated one from the Alexandria database"}, "values": {"unscreened_plasma_energy_of_free_electrons_eV": 3.54, "least_unscreened_plasma_energy_over_polarisations_eV": 2.5, "polarisation_of_plasmon_and_onset": "across c", "lowest_plasmon_eV": 17.3, "interband_onset_eV": null, "reflectance_percent": {"450 nm": 49, "550 nm": 54, "633 nm": 55, "650 nm": 55}, "permittivity_at_633_nm": {"ε1": 3.1, "ε2": 25}, "dip_in_reflectance": {"wavelength_nm": 440, "reflectance_percent": 48}, "interband_ε2": {"0.5 eV": 48, "0.75 eV": 43, "1 eV": 33, "1.25 eV": 33, "1.5 eV": 28, "2 eV": 24, "3 eV": 17, "5 eV": 11}, "colour_CIELAB": {"L*": 79, "a*": -1, "b*": 4, "C*": 4}, "sunlight_absorbed_by_an_opaque_piece_percent": 43, "daylight_through_a_10_nm_film_percent": 19, "width_of_hyperbolic_range_eV": 0.0, "absorption_of_a_small_sphere_in_water_um2_per_um3": {"400 to 700 nm": 13, "700 to 1350 nm": 4.5}, "mean_interband_ε2_from_800_to_2500_nm": 36}, "ground_state": {"method": "r²SCAN", "program": "dft", "energy_above_hull_meV_per_atom": 70, "magnetic_order": "ferromagnetic", "kind_of_order_is_decided_in_this_method": false}, "notes_on_the_results": {"notes": ["The free electrons' plasma energy is 3.54 eV (4.0 across c and 2.5 along c). The plasmon is given for light polarised across c, where the crystal conducts best. That polarisation's ε₁ first rises through zero at 1.54 eV, but with an ε₂ of 24 that is too damped to count as a plasmon. The lowest zero that is sharp, or has little loss, is the plasmon at 17.30 eV.", "For light polarised across c, the ε₂ of the transitions between bands is already over 1 at 0.3 eV, the lowest energy that is looked at, so no onset is given. A clear window, in which it stays under 1 just above the plasmon, is looked for only where the plasmon lies under 5 eV.", "At 633 nm, depending on the polarisation, it reflects 53% across c and 58% along c, a contrast of 5 points.", "The absorption of a small sphere of it in water has no strong, clear peak between 0.5 and 5 eV, but rises to 51 μm² per μm³ by 5 eV. The sphere's plasmon needs ε₁ near −3.5 and a small ε₂.", "From 2.51 eV to 4.06 eV, ε₁ is negative for one polarisation and positive for another, and that is the widest of several such stretches. But to count as hyperbolic it has to be larger in size than ε₂ in both, and no such range is 0.05 eV wide. Within that stretch it comes nearest at 3.00 eV, where ε is 4.5 + 16i across c and −3.9 + 20i along c.", "The remaining notes are on the crystal's structure and ground state.", "The magnetic order is undecided, since the lowest states are too close to rank with confidence."]}, "run_times": {"this_property": ["r²SCAN single point with independent-particle optics (8 atoms, 1,152 k-points, 92 bands, k·p interpolation between the k-points, spin-polarised): 47 s on 16 vCPUs (AMD EPYC)."]}}